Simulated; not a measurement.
{"formula": "NaLa2PaS6", "space_group": "R3", "property": "effective masses", "method": {"name": "r²SCAN+rVV10 without spin–orbit coupling or phonons, as the bare bands' conductivity masses, averaged over each edge's carriers at 300 K", "program": "The DFT code and BoltzTraP2 26.3.1"}, "notes": ["A carrier's mass is the harmonic mean over directions.", "The distance to the next band is the least at one k-point, among the states within 0.1 eV of the edge.", "A density-of-states mass gives the effective density of states at 300 K, and can lie under the conductivity mass where a band isn't parabolic.", "In reality an actinide's 5f bands are much changed by spin–orbit coupling and by correlation, which are left out, so the figures for any edge that is made of them are only a rough guide.", "Coordinates of k are in the reciprocal axes of the conventional cell.", "The remaining notes are on the crystal's structure and ground state.", "Few compounds of Pa have been made, so a missing competing phase is likelier than usual.", "The gap in r²SCAN+rVV10 is typically 20 to 30% too narrow, by our tests.", "With spin–orbit coupling a gap in r²SCAN+rVV10 is usually too narrow, so it needn't be nearer the real one than the gap without."], "caution": "Some of these results are doubtful; see the notes after them.", "structure": {"cell": {"a": 7.161, "c": 18.316}, "sites": [["Na", "3a", 0, 0, 0], ["La", "3a", 0, 0, 0.212], ["La", "3a", 0, 0, 0.7212], ["Pa", "3a", 0, 0, 0.5113], ["S", "9b", 0.0066, 0.383, 0.772], ["S", "9b", 0.0448, 0.6569, 0.2702]], "relaxed_in": "r²SCAN+rVV10", "starting_structure": "a calculated one from the Alexandria database"}, "values": {"electron_mass_mₑ": 26, "electron_masses_by_direction_mₑ": {"in the ab plane": 24, "along c": 31}, "electron_density_of_states_mass_mₑ": 17, "effective_density_of_conduction_states_at_300_K_per_cm3": 1.8e+21, "conduction_bottom_at": "zone-boundary point k = (0.5, 0, 0.5)", "distance_to_the_next_conduction_band_eV": 0.19, "hole_mass_mₑ": 5.7, "hole_masses_by_direction_mₑ": {"in the ab plane": 5.5, "along c": 6.1}, "hole_density_of_states_mass_mₑ": 14, "effective_density_of_valence_states_at_300_K_per_cm3": 1.4e+21, "valence_top_at": "zone-boundary point k = (0, 0.5, 1)", "distance_to_the_next_valence_band_eV": 0.02}, "ground_state": {"method": "r²SCAN+rVV10", "program": "dft", "energy_above_hull_meV_per_atom": 79, "magnetic_order": "none"}, "notes_on_the_results": {"notes": ["The valence band comes within 0.02 eV of its top at the zone-boundary point k = (0.5, 0, 0.5) too."], "on_the_method": {"known_error": "We have no test on bands as narrow as its electrons' and holes', whose masses depend strongly on the functional, and whose real carriers often hop as small polarons."}}, "run_times": {"this_property": ["r²SCAN+rVV10 single point with band energies, 2 runs (10 atoms, 50 k-points): 12 s (bands at 1 k-point) and 31 s (bands at 40 k-points) on 4 vCPUs (Intel Xeon).", "r²SCAN+rVV10 single point with band energies, 4 runs (10 atoms, 50 k-points): from 28 s (bands at 284 k-points) to 41 s (bands at 320 k-points) on 16 vCPUs (Intel Xeon), summing to 2.3 min.", "BoltzTraP2, band interpolation and Boltzmann transport (10 atoms, 10 bands, 520 irreducible k-points): 9 s on 4 vCPUs (AMD EPYC).", "Together these used 41 vCPU-minutes."]}}